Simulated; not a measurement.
{"material": "amorphous SiO₂/largely crystalline HfO₂ with an oxide layer of 50% Ge and 50% Rb, at 3.6×10¹⁴ cations/cm²", "family": "thinner and thicker dipole layers between amorphous silica and largely crystalline hafnia", "design": {"dopant": "Rb", "codopant": "Ge", "share": 50, "cations": 4}, "added_cations_1e14_per_cm2": {"Ge": 1.81, "Rb": 1.81}, "method": "Learned potentials made this structure. NEP89 quenched the two films, and PET-MAD relaxed them, and then, with every mass set to 25 u, melted the middle of the stack at 5000 K, held it at 3200 K for 4.5 ps, cooled it to 1400 K in 9 ps and then to 100 K, and relaxed it. r²SCAN at 500 eV (PAW, Γ point, dipole correction) then relaxed it for up to 12 steps, towards 0.12 eV/Å. Atoms tagged 0 stayed where the potentials put them, and those tagged 2 moved as one body. The undoped stacks' and crystalline oxides' values were calculated beforehand in the DFT code, with the same PAW files. A threshold shift is the vacuum step of a blank, which is the same stack with a layer of HfO₂, less this stack's. The blank's layer has as many cations as this one. What HSE06 adds to the blank is taken from a blank with eight. No cell was tested for whether bonds still join the silica to the hafnia.", "check_against_measurements": "At this dose the method failed its check. With La, Al and Y, mean shifts from the blank were 0.165 V off, where predicting no shift gives 0.166, though the three came out in the measured order. From the stack with no layer, which wasn't the check's zero, they were 0.05 V off. The measured values were interpolated or scaled from other doses, and the other elements and quantities are unchecked at this one. No measured shift was compared for Ge. No measured shift was compared for Rb.", "limits": "There is no silicon channel, gate metal or fixed charge, and the layer was put at the interface by hand. The potentials have no explicit long-range electrostatics. PET-MAD's energies favour large dipoles more than r²SCAN's do, so it probably exaggerates differences between layers. The slab's free faces can set its gap. The melt's height is fixed by an assumed volume for each oxide, which the added thickness mostly repeats.", "note": "This is one small glass. Its step scatters from glass to glass by 0.6 to 1.2 V, depending on the layer, so only the mean of many is a prediction. A state's shares are as the DFT code divides it among the atoms, and another division would give other shares.", "zero_of_the_shifts": "The blank only adds HfO₂ to HfO₂, which should shift nothing, yet its vacuum step lies 0.21 ± 0.05 V from that of the stack with no layer, for an unknown cause. So the zero of these shifts is unsure by about that much, and those from the blank were mostly more negative than the measured ones.", "threshold_shift_of_all_cells_V": {"mean": -0.811, "standard_error": 0.086, "cells": 125, "mean_from_the_stack_with_no_layer": -0.596}, "r2SCAN": {"vacuum_step_hafnia_less_silica_eV": -0.126, "slab_gap_eV": 4.094, "highest_filled_state_shares": {"Si": 0.0, "O": 0.94, "Hf": 0.05, "Ge": 0.0, "Rb": 0.0}, "lowest_empty_state_shares": {"Si": 0.12, "O": 0.61, "Hf": 0.19, "Ge": 0.05, "Rb": 0.03}, "threshold_shift_V": -1.035, "largest_force_left_eV_per_angstrom": 0.118, "dopants": {"Ge": {"effective_coordination_number": 3.96, "oxygen_bond_angstrom": 1.761, "share_of_its_oxygens_on_Si": 0.38, "share_of_its_oxygens_on_Hf": 0.62}, "Rb": {"effective_coordination_number": 7.94, "oxygen_bond_angstrom": 3.065, "share_of_its_oxygens_on_Si": 0.59, "share_of_its_oxygens_on_Hf": 0.59}}, "Si_O_Si_bridges": 44, "oxygens_on_one_Si": 8, "O_O_bonds": 0}, "structure_from_the_learned_potentials": {"cell_angstrom": [10.5, 10.5, 28.0], "elements": "Si Si O O Si O O Si O Si Si Si O O O O Si Si O O O O Si O O O O O Si O Si O O O O O Si O Si O Si O O O O O O O O O Si O Si Si Si Si O Si O O O O O Si Si O O O O O O Si O Hf O Hf O O O O O O O O O Hf O Hf Hf O O O O O O Hf Hf O Hf Hf O O O O O O Hf Hf O Hf Hf Hf O O Hf O Hf O O Hf O Hf O O Hf Hf O Hf O O O O O O Hf O O O O Hf O Hf O O O Ge O Rb O Ge O Rb O", "tags": "011000010001101000101101010110100101011010111000000101110001111011010101222121111121211212211212111121122221112122212222222212112221112211221111111111111", "positions_angstrom": [[4.136, 7.156, 6.346], [0.264, 10.262, 12.696], [7.956, 2.39, 11.031], [8.192, 3.64, 8.665], [0.783, 10.255, 5.998], [3.46, 0.611, 9.03], [5.888, 6.121, 8.565], [4.044, 6.463, 11.667], [10.328, 5.417, 7.943], [1.398, 2.364, 6.492], [1.23, 7.497, 5.917], [6.756, 7.104, 13.06], [1.354, 0.981, 12.701], [1.045, 3.868, 6.068], [2.67, 2.818, 10.202], [9.166, 0.664, 8.863], [3.33, 0.616, 7.423], [4.938, 7.411, 8.962], [5.247, 6.447, 12.752], [4.761, 0.127, 6.884], [4.342, 2.304, 13.278], [7.625, 6.168, 14.088], [5.347, 4.935, 7.543], [3.724, 0.724, 11.499], [4.253, 4.158, 8.452], [5.967, 0.384, 15.436], [7.31, 9.97, 7.099], [1.356, 6.932, 9.936], [8.977, 6.496, 11.016], [4.71, 5.647, 6.227], [8.738, 3.47, 10.156], [0.608, 2.029, 7.873], [0.932, 1.259, 5.363], [1.148, 0.674, 10.094], [3.703, 7.352, 7.905], [3.808, 5.01, 10.992], [5.804, 9.42, 7.168], [5.191, 2.796, 10.71], [8.855, 6.128, 15.237], [8.168, 1.87, 6.718], [0.021, 1.491, 9.261], [9.794, 10.191, 6.595], [9.268, 0.271, 12.173], [6.42, 0.905, 12.244], [2.557, 6.948, 12.247], [0.265, 6.257, 5.474], [1.03, 7.616, 7.547], [5.348, 8.243, 6.1], [2.071, 10.156, 7.017], [5.714, 8.797, 8.671], [7.937, 3.423, 7.091], [10.234, 2.834, 10.122], [8.584, 0.428, 7.342], [2.692, 1.178, 10.303], [4.022, 3.731, 10.032], [1.169, 7.442, 11.487], [6.418, 3.913, 6.914], [10.377, 4.962, 6.381], [2.784, 7.264, 5.49], [4.447, 7.476, 10.479], [0.851, 9.007, 11.781], [8.804, 4.889, 10.895], [10.005, 4.951, 15.254], [0.256, 6.779, 8.712], [5.03, 1.702, 11.933], [7.638, 7.106, 11.652], [2.973, 2.084, 6.793], [9.372, 7.145, 9.551], [0.846, 8.879, 5.147], [10.318, 6.647, 11.978], [8.918, 4.305, 6.136], [8.022, 1.383, 12.306], [3.38, 0.358, 22.789], [10.0, 7.356, 21.325], [5.866, 2.107, 21.025], [8.575, 5.69, 18.709], [5.864, 5.606, 21.032], [4.546, 7.358, 19.187], [6.49, 8.712, 13.289], [9.41, 2.487, 16.66], [2.146, 4.991, 16.998], [7.002, 9.355, 17.763], [0.614, 9.105, 21.033], [8.184, 6.173, 16.725], [0.612, 5.607, 21.038], [3.256, 5.686, 18.54], [10.011, 9.079, 17.088], [2.087, 2.107, 22.417], [5.574, 0.296, 17.49], [8.628, 3.855, 22.794], [8.589, 2.112, 20.83], [5.686, 7.873, 15.548], [9.436, 0.4, 19.168], [3.342, 2.114, 20.833], [7.308, 4.006, 18.596], [9.999, 3.856, 21.322], [2.998, 1.902, 18.752], [4.202, 3.819, 19.122], [7.803, 1.808, 15.526], [8.803, 2.291, 18.633], [5.864, 9.106, 21.03], [9.616, 7.542, 14.875], [9.798, 3.995, 19.169], [3.34, 9.104, 20.836], [3.378, 3.856, 22.792], [8.586, 5.605, 20.837], [2.086, 5.605, 22.422], [5.849, 7.535, 17.547], [6.524, 3.33, 15.721], [8.787, 8.978, 18.67], [2.086, 9.105, 22.42], [3.034, 9.001, 18.798], [8.628, 0.359, 22.784], [8.627, 7.356, 22.795], [7.335, 9.105, 22.418], [9.823, 7.288, 19.218], [10.003, 0.357, 21.317], [6.187, 3.855, 22.843], [3.337, 5.605, 20.835], [7.337, 2.107, 22.414], [3.377, 7.355, 22.79], [4.752, 0.357, 21.319], [6.189, 0.358, 22.843], [0.937, 3.855, 22.849], [0.845, 3.598, 16.407], [7.335, 5.605, 22.42], [1.373, 2.697, 18.057], [2.884, 1.173, 13.986], [0.94, 0.357, 22.843], [0.937, 7.358, 22.853], [6.187, 7.357, 22.846], [4.365, 9.117, 17.288], [4.598, 0.355, 19.265], [2.051, 0.161, 18.626], [4.749, 3.856, 21.318], [8.589, 9.102, 20.835], [4.382, 2.019, 17.23], [2.112, 7.344, 18.363], [0.615, 2.108, 21.03], [4.75, 7.354, 21.319], [0.391, 9.765, 14.256], [5.704, 3.681, 17.444], [7.283, 7.201, 18.934], [8.415, 10.387, 15.188], [1.87, 2.47, 15.112], [5.505, 9.352, 14.635], [8.312, 2.225, 13.634], [2.173, 7.402, 15.357], [3.828, 9.909, 14.284], [9.631, 9.218, 15.414], [7.107, 1.617, 17.689], [0.532, 3.844, 12.728], [4.966, 5.616, 17.314]]}, "structure_after_r2SCAN": {"cell_angstrom": [10.5, 10.5, 28.0], "elements": "Si Si O O Si O O Si O Si Si Si O O O O Si Si O O O O Si O O O O O Si O Si O O O O O Si O Si O Si O O O O O O O O O Si O Si Si Si Si O Si O O O O O Si Si O O O O O O Si O Hf O Hf O O O O O O O O O Hf O Hf Hf O O O O O O Hf Hf O Hf Hf O O O O O O Hf Hf O Hf Hf Hf O O Hf O Hf O O Hf O Hf O O Hf Hf O Hf O O O O O O Hf O O O O Hf O Hf O O O Ge O Rb O Ge O Rb O", "tags": "011000010001101000101101010110100101011010111000000101110001111011010101222121111121211212211212111121122221112122212222222212112221112211221111111111111", "positions_angstrom": [[4.136, 7.156, 6.346], [0.07, 10.267, 12.742], [7.859, 2.397, 11.03], [8.192, 3.64, 8.665], [0.783, 10.255, 5.998], [3.46, 0.611, 9.03], [5.888, 6.121, 8.565], [3.896, 6.473, 11.609], [10.328, 5.417, 7.943], [1.398, 2.364, 6.492], [1.23, 7.497, 5.917], [6.573, 7.067, 12.971], [1.193, 0.951, 12.763], [1.045, 3.868, 6.068], [2.592, 2.809, 10.113], [9.166, 0.664, 8.863], [3.33, 0.616, 7.423], [4.938, 7.411, 8.962], [5.114, 6.342, 12.651], [4.761, 0.127, 6.884], [4.095, 2.297, 13.324], [7.379, 6.112, 14.01], [5.347, 4.935, 7.543], [3.628, 0.733, 11.484], [4.253, 4.158, 8.452], [5.524, 0.333, 15.358], [7.31, 9.97, 7.099], [1.309, 6.986, 9.949], [8.892, 6.498, 10.988], [4.71, 5.647, 6.227], [8.678, 3.458, 10.173], [0.608, 2.029, 7.873], [0.932, 1.259, 5.363], [1.113, 0.658, 10.084], [3.703, 7.352, 7.905], [3.578, 5.055, 10.899], [5.804, 9.42, 7.168], [5.056, 2.875, 10.808], [8.584, 6.077, 15.164], [8.168, 1.87, 6.718], [0.004, 1.502, 9.264], [9.794, 10.191, 6.595], [9.104, 0.307, 12.18], [6.257, 0.963, 12.288], [2.456, 7.009, 12.235], [0.265, 6.257, 5.474], [1.03, 7.616, 7.547], [5.348, 8.243, 6.1], [2.071, 10.156, 7.017], [5.714, 8.797, 8.671], [7.937, 3.423, 7.091], [10.178, 2.825, 10.141], [8.584, 0.428, 7.342], [2.644, 1.177, 10.272], [3.922, 3.753, 10.02], [1.055, 7.483, 11.497], [6.418, 3.913, 6.914], [10.377, 4.962, 6.381], [2.784, 7.264, 5.49], [4.387, 7.488, 10.454], [0.672, 9.023, 11.816], [8.719, 4.887, 10.891], [9.718, 4.897, 15.113], [0.256, 6.779, 8.712], [4.856, 1.743, 11.997], [7.541, 7.115, 11.607], [2.973, 2.084, 6.793], [9.337, 7.127, 9.524], [0.846, 8.879, 5.147], [10.226, 6.64, 11.959], [8.918, 4.305, 6.136], [7.863, 1.417, 12.334], [2.755, 0.313, 22.717], [9.375, 7.311, 21.253], [5.241, 2.061, 20.953], [8.045, 5.622, 18.628], [5.239, 5.56, 20.96], [3.968, 7.322, 19.115], [6.214, 8.649, 13.229], [8.902, 2.441, 16.619], [1.662, 4.938, 16.911], [6.424, 9.323, 17.722], [-0.01, 9.059, 20.961], [7.925, 6.031, 16.639], [-0.013, 5.562, 20.966], [2.71, 5.642, 18.478], [9.439, 9.083, 17.042], [1.462, 2.062, 22.345], [5.023, 0.251, 17.407], [8.004, 3.81, 22.722], [7.964, 2.066, 20.758], [5.291, 7.817, 15.484], [8.843, 0.352, 19.107], [2.717, 2.068, 20.761], [6.741, 3.963, 18.484], [9.375, 3.811, 21.25], [2.46, 1.863, 18.665], [3.659, 3.764, 19.028], [7.342, 1.758, 15.465], [8.229, 2.241, 18.576], [5.24, 9.06, 20.958], [9.311, 7.517, 14.828], [9.222, 3.941, 19.11], [2.716, 9.059, 20.764], [2.753, 3.81, 22.72], [7.962, 5.56, 20.765], [1.461, 5.56, 22.35], [5.262, 7.511, 17.483], [6.037, 3.262, 15.623], [8.213, 8.932, 18.604], [1.461, 9.059, 22.348], [2.465, 8.966, 18.705], [8.004, 0.314, 22.712], [8.002, 7.311, 22.723], [6.71, 9.059, 22.346], [9.24, 7.247, 19.156], [9.378, 0.311, 21.245], [5.562, 3.81, 22.771], [2.712, 5.56, 20.763], [6.712, 2.062, 22.342], [2.752, 7.31, 22.718], [4.128, 0.312, 21.247], [5.565, 0.313, 22.771], [0.312, 3.809, 22.777], [0.379, 3.531, 16.352], [6.71, 5.56, 22.348], [0.835, 2.708, 18.061], [2.662, 1.165, 14.09], [0.315, 0.312, 22.771], [0.312, 7.313, 22.781], [5.562, 7.311, 22.774], [3.803, 9.073, 17.177], [4.029, 0.315, 19.174], [1.521, 0.129, 18.418], [4.124, 3.81, 21.246], [7.964, 9.057, 20.763], [3.828, 1.966, 17.09], [1.573, 7.299, 18.248], [-0.01, 2.063, 20.958], [4.125, 7.309, 21.247], [0.067, 9.763, 14.296], [5.162, 3.64, 17.317], [6.72, 7.119, 18.774], [7.976, 10.333, 15.024], [1.507, 2.423, 15.13], [5.163, 9.272, 14.541], [8.111, 2.269, 13.662], [1.79, 7.359, 15.287], [3.49, 9.811, 14.164], [9.216, 9.202, 15.347], [6.562, 1.567, 17.601], [0.377, 3.84, 12.75], [4.426, 5.581, 17.223]]}, "run_times": ["melt and quench of 2 cells with the learned potential PET-MAD, 64 runs (153 atoms): 1,929 to 5,661 s each on 4 vCPUs (AMD EPYC, Intel Xeon).", "r²SCAN relaxation, 128 runs (153 atoms): 96 to 841 s each on 16 vCPUs (AMD EPYC, Intel Xeon).", "HSE06 single point, 4 runs (153 atoms): 446 to 728 s each on 16 vCPUs (AMD EPYC, Intel Xeon)."]}